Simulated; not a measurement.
{"formula": "Na3SbS4", "space_group": "P-42_1c", "property": "the optical frequencies, with the atoms that move in each", "method": {"name": "lattice dynamics at Γ, starting from the crystal as relaxed in BEEF-vdW", "program": "VASP 6.6.1", "run_in": "BEEF-vdW", "as_run": ["VASP calculated the vibrations at Γ from displacements in BEEF-vdW, for the relaxed crystal."], "in_general": "The harmonic frequencies at the zone centre of the primitive cell are calculated in the ground state's own method and magnetic order, for a metal or an insulator. They leave out the longitudinal shift, anharmonicity and the rest of the zone, so they can't show that a crystal is stable. Against 15 or more crystals' measurements, r²SCAN's and HSE06's highest frequency was typically 2 or 3% off, more if soft. Our DFT code gives the force constants, or VASP the forces on displaced atoms, from which our own scripts take them. The scripts impose the crystal's symmetry and the acoustic sum rule, and find the modes."}, "notes": ["VASP calculated the vibrations at Γ from displacements in BEEF-vdW, for the relaxed crystal."], "caution": "Some of these results are doubtful; see the notes after them.", "structure": {"cell": {"a": 7.208, "c": 7.403}, "sites": [["Na", "2a", 0, 0, 0], ["Na", "4d", 0, 0.5, 0.0795], ["Sb", "2b", 0, 0, 0.5], ["S", "8e", 0.1697, 0.2106, 0.3189]], "relaxed_in": "BEEF-vdW", "starting_structure": "a measured one from the Crystallography Open Database"}, "values": {"lowest_optical_vibration_at_Γ_in_cm⁻¹": 16, "highest_vibration_at_Γ_without_the_longitudinal_shift_in_cm⁻¹": 373}, "notes_on_the_results": {"notes": ["Optical vibrations at Γ in cm⁻¹, each with the element that has the largest share of its kinetic energy: 16 (×2, 55% Na), 52 (×2, 84% Na), 69 (84% Na), 70 (93% Na), 73 (×2, 46% Sb), 74 (57% Sb), 86 (×2, 53% S), 109 (×2, 80% S), 109 (94% S), 118 (51% S), 123 (×2, 83% Na), 129 (88% Na), 135 (89% Na), 138 (61% S), 138 (×2, 90% Na), 138 (64% Na), 147 (99% S), 154 (×2, 49% Na), 156 (75% S), 169 (88% S), 171 (×2, 85% Na), 175 (88% S), 183 (73% S), 189 (×2, 57% S), 191 (94% S), 205 (×2, 71% S), 344 (100% S), 346 (100% S), 360 (78% S), 361 (×2, 78% S), 371 (73% S), 373 (×2, 72% S). In a polar crystal these are the transverse frequencies.", "The lowest frequency is too near zero to tell whether the crystal would distort, since for such a vibration a real one under 20 cm⁻¹ can't be told from an imaginary one.", "Each element's frequency in cm⁻¹, if one of its atoms moved in every primitive cell, all in step, with the other atoms held, as a root mean square over sites and directions: Na 126, Sb 200 and S 223. The root mean square of all the frequencies at Γ, with the three acoustic ones as zero, is 189 cm⁻¹."], "on_the_method": {"caveats": ["The lowest frequency is too near zero to tell whether the crystal would distort, since for such a vibration a real one under 20 cm⁻¹ can't be told from an imaginary one."]}}, "run_times": {"this_calculation": ["VASP, BEEF-vdW forces in one displaced cell for Γ phonons, 18 runs (16 atoms, 36 k-points): 2.4 to 5.1 min each on 16 vCPUs, summing to 62 min."]}}